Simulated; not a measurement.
{"formula": "RhSbAs", "space_group": "P2_1/c", "property": "point defect", "of": {"defect": "Se on As's site"}, "method": {"name": "HSE06 supercell at one k-point, with the atoms held where r²SCAN left them after a search in PBEsol, and corrected for its size", "program": "VASP 6.6.1, with our DFT code for the band gap and the permittivities, and pydefect 0.10.1 for the correction"}, "notes": ["Only the nearest neighbours are listed, so longer bonds may be left out."], "caution": "Some of these results are doubtful; see the notes after them.", "values": {"host_band_gap_eV": 0.59, "stable_charges": [1, 0], "further_charges_may_be_stable": true, "transition_levels": [{"charges": "+1/0", "above_valence_band_eV": null, "below_conduction_band_eV": null}]}, "structure": {"cell": {"a": 6.384, "b": 6.352, "c": 6.433, "beta": 114.83}, "sites": [["Rh", "4e", 0.2152, 0.008, 0.2062], ["Sb", "4e", 0.3445, 0.6285, 0.134], ["As", "4e", 0.1524, 0.1368, 0.8252]], "relaxed_in": "r²SCAN", "starting_structure": "a calculated one from the Materials Project"}, "ground_state": {"method": "r²SCAN", "program": "our DFT code", "energy_above_hull_meV_per_atom": 0, "magnetic_order": "none"}, "notes_on_the_results": {"notes": ["Charges from +1 to −1 were calculated, in a supercell of 72 atoms whose images lie 11.7 Å apart. There, at one mean-value k-point, away from Γ, VASP relaxed ten defect structures with PBEsol, and then, with r²SCAN, the best at each charge that the defect held. A relaxation stops, often at its first step in the second functional, once it is predicted to gain under 4 meV more in the first or 8 meV in the second, and that gain is counted. One that runs out of steps may have up to 50 meV left. The size correction (after Kumagai and Oba) uses a static permittivity of 29 to 31 by axis, from our DFT code's perturbation theory with r²SCAN. That functional gives this crystal a direct gap of only 0.50 eV, so the permittivity is a rough one, from a coarse k-mesh that avoids the points of high symmetry.", "VASP then ran HSE06 on three of the defect's structures and on the perfect cell, with the atoms held. Those are the states that were stable in r²SCAN or might become so, and the hybrid hasn't tested any other charge. The valence-band top is the perfect cell's highest level, moved by r²SCAN's step from its k-point to the true top, and the gap of 0.6 eV is HSE06's by our DFT code. These values leave out spin–orbit coupling, which narrows the ground state's gap by 0.03 eV.", "A carrier is widely spread in the hybrid. In so small a cell its exchange with itself and the size correction then make its level too deep, so that isn't settled.", "A charge of −1 isn't counted, since its last carriers may belong to the host, and stay near the defect only in so small a cell. But it may be a real state of the defect.", "As the Fermi level rises through the gap, the defect's charge seems to go from +1 to 0, then −1. (+1/0) isn't settled, and came out 0.52 eV above the valence-band top and 0.07 eV below the conduction-band bottom. (0/−1) isn't settled, and came out 0.55 eV above the valence-band top and 0.04 eV below the conduction-band bottom.", "Counting from the valence-band top, the study from r²SCAN's energies, in the same gap, has (+1/0) shallow, under 0.01 eV from the conduction-band bottom by a hydrogen-like model.", "At a charge of +1, it has 3 Rh at 2.44 to 2.50 Å and 1 Sb at 2.71 Å, where As had 3 Rh at 2.46 Å and 1 Sb at 2.67 Å. At a charge of 0, with one unpaired electron and 48% of the atoms' spin on two Rh, one Se and one As, it has 3 Rh at 2.49 to 2.51 Å and 1 Sb at 2.69 Å, where As had 3 Rh at 2.46 Å and 1 Sb at 2.67 Å. At a charge of −1, it has 3 Rh at 2.54 Å and 1 Sb at 2.68 Å, where As had 3 Rh at 2.46 Å and 1 Sb at 2.67 Å.", "At a charge of 0 a carrier has a wide orbital, which in so small a cell gains up to 0.09 eV too much by exchange with itself, so it may be bound that much less.", "At a charge of −1 the extra electrons spread widely from each of the search's usual starting structures that settled in PBEsol, whose conduction band lies too low. So four distorted starting structures were relaxed again at a k-point where that band lies 0.27 eV higher. None gave a settled structure with those electrons localised in the gap. A DX centre isn't ruled out.", "The remaining notes are on the crystal's structure and ground state.", "In r²SCAN, a gap as narrow as this crystal's is often half the real one, or less."], "on_the_method": {"known_error": "Twenty donors' levels were 0.13 eV from measured ones on average, but the eight deeper than 0.1 eV were 0.3 off and the worst 1.2."}}, "run_times": {"this_property": ["Our DFT code, r²SCAN single point (12 atoms, 40 k-points): 6 s on 4 vCPUs (AMD EPYC 9R45).", "Our DFT code, HSE06 single point with band energies (12 atoms, 72 k-points, bands at 8 k-points): 3.7 min on 16 vCPUs (AMD EPYC).", "Our DFT code, r²SCAN single point with band energies (12 atoms, 90 k-points, bands at 4 k-points): 15 s on 4 vCPUs (AMD EPYC).", "Our DFT code, r²SCAN DFPT permittivity and Born charges with their ground state (12 atoms, 36 k-points): 2.7 min on 16 vCPUs (AMD EPYC).", "Our DFT code, r²SCAN DFPT Γ-point phonons with their ground state (12 atoms, 36 k-points): 12 min on 16 vCPUs (AMD EPYC).", "pydefect, finite-size charge corrections, 12 runs: 2 to 4 s each on 4 vCPUs, summing to 29 s.", "Its runs, timed or not, include those on the perfect crystal, and the semilocal search for the defect's structures."]}}